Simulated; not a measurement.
{"formula": "Cs2GeP4O13", "space_group": "P-1", "property": "Bader charges", "method": {"name": "r²SCAN, with Bader's analysis of the density", "program": "our DFT code", "known_error": "In our tests on over 100 crystals, our DFT code's and VASP's mean charges of an element differed by 0.01 e in the median, and by about 0.3 e at most, in perchlorates, where our DFT code's match a calculation with all the electrons."}, "notes": ["Sites are numbered by element in the order of the structure's list, and are given only where an element's atoms differ by 0.05 e or more.", "A Bader charge is not an oxidation state: in a salt it's usually smaller, and in an alloy it also counts how the atoms share the space.", "Our own script averages the atoms' charges, and gives any maximum of the density on a bond between two like atoms of a non-metal or metalloid to those atoms.", "The remaining notes are on the crystal's structure and ground state.", "The gap in r²SCAN is typically 20 to 30% too narrow, by our tests."], "values": {"mean_charges_e": {"Cs": 0.92, "Ge": 2.69, "P": 3.87, "O": -1.54}, "charges_of_unlike_sites_e": {"O1": -1.61, "O2": -1.5, "O3": -1.51, "O4": -1.5, "O5": -1.51, "O6": -1.54, "O7": -1.56, "O8": -1.54, "O9": -1.49, "O10": -1.51, "O11": -1.61, "O12": -1.55, "O13": -1.6}, "mean_basin_volumes_Å3": {"Cs": 36.1, "Ge": 5.8, "P": 2.9, "O": 16.2}}, "structure": {"cell": {"a": 4.984, "b": 7.875, "c": 16.021, "alpha": 84.84, "beta": 84.57, "gamma": 80.96}, "sites": [["Cs", "2i", 0.1699, 0.2461, 0.4877], ["Cs", "2i", 0.2268, 0.2026, 0.9699], ["Ge", "2i", 0.0528, 0.431, 0.2415], ["P", "2i", 0.1644, 0.9136, 0.6955], ["P", "2i", 0.1854, 0.811, 0.2142], ["P", "2i", 0.3866, 0.7246, 0.847], ["P", "2i", 0.4884, 0.5823, 0.3349], ["O", "2i", 0.0118, 0.1037, 0.7111], ["O", "2i", 0.0524, 0.2051, 0.29], ["O", "2i", 0.0568, 0.6574, 0.1936], ["O", "2i", 0.2034, 0.4841, 0.6714], ["O", "2i", 0.2248, 0.5831, 0.8271], ["O", "2i", 0.2383, 0.9324, 0.1419], ["O", "2i", 0.2941, 0.8029, 0.9272], ["O", "2i", 0.3101, 0.9221, 0.6114], ["O", "2i", 0.3082, 0.3495, 0.1558], ["O", "2i", 0.3326, 0.4426, 0.3099], ["O", "2i", 0.3586, 0.8715, 0.7695], ["O", "2i", 0.3886, 0.6485, 0.4173], ["O", "2i", 0.4525, 0.7368, 0.2599]], "relaxed_in": "r²SCAN", "starting_structure": "a calculated one from the Materials Project"}, "ground_state": {"method": "r²SCAN", "program": "our DFT code", "energy_above_hull_meV_per_atom": 0, "magnetic_order": "none"}, "notes_on_the_results": {"notes": ["The basins leave out 3% of the cell, where the density is under 0.001 electrons per bohr³."]}, "run_times": {"this_property": ["Our DFT code, r²SCAN single point with Bader charges (40 atoms, 80 k-points): 51 s on 16 vCPUs (AMD EPYC)."]}}